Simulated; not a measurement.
{"formula": "GaAl3P4", "space_group": "P-43m", "property": "electric field gradients and quadrupole couplings", "method": {"name": "r²SCAN", "program": "dft", "known_error": "In our tests on 74 crystals, 83 quadrupole couplings of various elements lay typically 10% from the measured ones, and within 25% four times in five, though small ones can be far off."}, "notes": ["The gradients are for atoms at rest. Vzz is the tensor's principal value of largest size.", "The remaining notes are on the crystal's structure and ground state.", "The gap in r²SCAN is typically 20 to 30% too narrow, by our tests."], "structure": {"cell": {"a": 5.474}, "sites": [["Ga", "1a", 0, 0, 0], ["Al", "3c", 0, 0.5, 0.5], ["P", "4e", 0.2502, 0.2502, 0.2502]], "relaxed_in": "r²SCAN", "starting_structure": "an ordered model of a disordered alloy, made by putting other elements into a structure from the Materials Project or the Crystallography Open Database and relaxing it with the learned potential PET-OMat"}, "values": {"sites": {"Ga": {"Vzz_1e21_V_per_m2": 0.0}, "Al": {"Vzz_1e21_V_per_m2": 0.0}, "P": {"Vzz_1e21_V_per_m2": 2.24, "asymmetry": 0.0}}}, "ground_state": {"method": "r²SCAN", "program": "dft", "energy_above_hull_meV_per_atom": 3, "magnetic_order": "none"}, "notes_on_the_results": {"notes": ["At Al, Vzz is under 0.005 in size, and is counted as zero."]}, "run_times": {"this_property": ["r²SCAN single point with electric field gradients (8 atoms, 256 k-points): 5 s on 4 vCPUs (AMD EPYC)."]}}